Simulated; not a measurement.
{"formula": "Ca3P2", "space_group": "Ia-3", "property": "Bader charges", "method": {"name": "r²SCAN+rVV10, with Bader's analysis of the density", "program": "our DFT code", "known_error": "In our tests on over 100 crystals, our DFT code's and VASP's mean charges of an element differed by 0.01 e in the median, and by about 0.3 e at most, in perchlorates, where our DFT code's match a calculation with all the electrons."}, "notes": ["A Bader charge is not an oxidation state: in a salt it's usually smaller, and in an alloy it also counts how the atoms share the space.", "Our own script averages the atoms' charges, and gives any maximum of the density on a bond between two like atoms of a non-metal or metalloid to those atoms.", "The remaining notes are on the crystal's structure and ground state.", "The gap in r²SCAN+rVV10 is typically 20 to 30% too narrow, by our tests."], "caution": "The crystal's structure or ground state is in some doubt; see the notes after the results.", "values": {"mean_charges_e": {"Ca": 1.43, "P": -2.14}, "mean_basin_volumes_Å3": {"Ca": 16.2, "P": 50.2}}, "structure": {"cell": {"a": 13.36}, "sites": [["Ca", "48e", 0.0977, 0.1384, 0.632], ["P", "8a", 0, 0, 0], ["P", "24d", 0.2846, 0, 0.25]], "relaxed_in": "r²SCAN+rVV10", "starting_structure": "a guess, made by putting other elements into another crystal's structure, and relaxing or resizing it with learned potentials"}, "ground_state": {"method": "r²SCAN+rVV10", "program": "our DFT code", "energy_above_hull_meV_per_atom": 29, "magnetic_order": "none"}, "notes_on_the_results": {"notes": ["The remaining notes are on the crystal's structure and ground state.", "The crystal lies 29 meV per atom above another structure of this formula, one from OQMD in space group C2/m."]}, "run_times": {"this_property": ["Our DFT code, r²SCAN+rVV10 single point with Bader charges (40 atoms, 32 k-points): 19 s on 16 vCPUs (AMD EPYC)."]}}